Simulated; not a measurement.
{"film": "amorphous InGaZnO₄ (cooled at 270 K/ps)", "defect": "one added H", "series": "Added H atoms in amorphous InGaZnO₄ (cooled at 270 K/ps), from site to site", "method": "Plane-wave PAW DFT in our DFT code, at the one k-point (¼, ¼, ¼) and at the film's own fixed lattice. r²SCAN found the structures, with the middle of a smooth cutoff at 330 eV in the searches and then at 540 eV. HSE06, DD-PBE0 and HISS are single points at those structures, at 510 eV. DD-PBE0 has 1/ε∞ = 0.279 of exact exchange, by the film's calculated ε∞, and HISS is a double range-separated hybrid. An even number of electrons was relaxed without spin, and then tested for a lower magnetic state in r²SCAN, but in the hybrids only at saddles with a narrow gap. \"HSE06, relaxed\" is no single point, but has each structure converged again in HSE06. At each charge DFT relaxed starting structures about the site, and for a full shell that stayed there a learned potential proposed more. The lowest form at the site was taken, which needn't be the lowest in the cell. Where hops were searched, it then settled, step by step, into any lower minimum that it reaches with its electrons kept, either over less than 0.2 eV or, if that minimum is no hop away, by a way no higher than its lowest hop. Values are for the settled form unless they say otherwise. H was searched throughout one sphere, of radius 3.5 Å about an O, so its forms lie at different places. At +1 it's a hydroxyl. At −1 it was searched as H⁻ on metal, and separately as a hydroxyl beside two electrons that metals trap within 4.2 Å of the H, and a level takes the lower of those in each method unless it says otherwise. That second search mostly began by drawing two metals together as the O between them made way. It had no learned potential, hops or settling, so how fast its form arises is unknown, and charge 0 wasn't started from it. A formation energy has the Fermi level at the conduction edge, counts O from ½O₂ and H from ½H₂ at rest, and has Kumagai and Oba's correction for a charge's images. A level (q/q′) is the Fermi level at which those charges tie. Levels are counted from the same method's conduction edge in the perfect cell, with its atoms at rest, so a negative one is in the gap and a positive one in the band. That edge is at Γ, from a 2×2×2 mesh. Electrons that spread over more than a quarter of the atoms are the band's, and give no value. Atoms' shares and charges, lengths and harmonic wavenumbers are r²SCAN's. A free energy adds the ideal gas and three modes for each atom that comes or goes, and no other change in the film's vibrations or edges. To see whether the glass itself had relaxed, each full shell's form was undone, with any missing O put back in the best of up to 25 holes. A form one hop away wasn't, and may include such a gain. It's the end of one of the lowest few hops, and others may end lower. In, Ga and Zn count as bonded to O within 2.65, 2.35 and 2.5 Å, and to H within 2.45, 2.2 and 2.25. A bond to O is broken or made if it passes that by 0.15 Å on both sides. Coordinates are in Å from the O, the vacant site, the H or the middle of two H.", "film's_making": "The film is modelled by 8 cubic, periodic and stoichiometric cells of 168 atoms, with no surface and no hydrogen of their own. A learned potential cooled each from a melt, at 270 K/ps from 1,900 to 700 K, at no pressure. r²SCAN relaxed the cells to zero pressure, though a cube keeps a shear stress of about 1 GPa, and aged them: it put a vacancy (neutral, and +2) or a proton at each O, or a hydride beside each metal atom, relaxed, undid that and relaxed again, and kept any form that was over 0.04 eV lower with no O–O or metal–metal bond. A wider search can still find lower ones. A sputtered or ALD film isn't made so, and its structure may differ.", "known_errors": "At 34 sites r²SCAN's search was repeated with twice the effort and another seed. Of their 60 forms, 49 kept their energy within 0.05 eV. Seven came out lower, by up to 0.4 eV (about 30% of r²SCAN's gap), and four higher, by up to 0.75. Forms in five compositions were relaxed again in cells eight times as large, in r²SCAN at the lower cutoff and with no new search. Some bare vacancies then gave their electrons to the band, and fell by 0.4 to 1.5 eV (30% of r²SCAN's gap or more), so the small cell can hold forms that a film wouldn't. They were all three neutral ones whose filled level lay within 0.3 eV of the conduction edge, three of 13 from there to 0.7, and seven of nine at +1 within 0.6, but none of 13 deeper forms. With electrons kept at the defect, 39 levels moved by 0.05 eV (root mean square; 4% of that gap), and 81 formation energies by 0.06, but 20 others, in which more than five atoms move over 0.5 Å, by 0.18 (15%). At the same structures, 16 r²SCAN levels differed in VASP by 0.04 eV, and 40 formation energies by 0.07 (root mean squares; 3 and 5% of the gap). From each method's conduction edge, 29 levels lay on average 0.57 eV higher in r²SCAN than in the RPA with G₀W₀'s edge, and 0.40 higher in HSE06 (19 and 14% of G₀W₀'s gap). DD-PBE0's and HISS's differed from the RPA's by 2 and 5% of it (root mean squares), though their gaps are 17% wider. Those tests were made before the hydroxyl was searched at −1. With about twice the starts its energy stayed within 0.05 eV at 17 of 24 sites, fell at six, by up to 0.3 eV (about 25% of r²SCAN's gap), and rose at one, by 0.4. A site then also starts from the whole cell's other minima, which lowered about one in eight, by a median of 0.3 eV and up to 1.2. Others may be missed by as much. In cells eight times as large, 20 forms with two electrons trapped beside one H were relaxed again too. Five of the nine whose filled level lay over r²SCAN's conduction edge or within 0.3 eV of it gave them to the band, but none of 11 deeper ones. With their electrons kept, their levels moved by 0.05 eV (root mean square; 3% of r²SCAN's gap). With the hydroxyl, 13 r²SCAN levels differed in VASP by 0.02 eV (2% of the gap), and 11 lay on average 0.57 eV over the RPA's, HSE06's 0.36 over, DD-PBE0's 0.04 under and HISS's 0.06 over (19, 12, 1 and 2% of G₀W₀'s gap). The correction for images puts its whole charge at the H, which by a model of two point charges lowers its level by about 0.02 eV.", "lab_check": "We found no measured thermodynamic level or formation energy of this defect in an amorphous film, so those and their trends with composition are unchecked. r²SCAN and HSE06 make H a shallow donor in crystalline ZnO, In₂O₃ and β-Ga₂O₃, as H or muonium is observed to be, while DD-PBE0 and HISS put its (+1/−1) level 0.3 eV under β-Ga₂O₃'s conduction edge. In dense amorphous InGaZnO₄ each method makes the lowest H⁺ stabler than the lowest H⁻ up to the conduction edge, in all eight cells, and in HSE06 no neutral atom was stable at any of 58 sites, as measured carriers and muons imply. A hydroxyl beside two trapped electrons, which was searched after that check, is stabler than the cell's lowest H⁺ at the edge in one of them in DD-PBE0 and HISS, and in none in r²SCAN or HSE06. With no bar set, H⁻'s filled level there (at the 50 or so sites where it stood out from the valence band) was on average 27% shallower in HSE06 than a measured state that grows with H but may be OH's, and 3 to 6% deeper in HISS and DD-PBE0. Five of hydrogen's harmonic wavenumbers in crystalline ZnO and In₂O₃ were 5.3% from measured ones in r²SCAN (root mean square, with the stretches' anharmonicity taken out), which just misses our bar of 5%. HSE06's gap of amorphous InGaZnO₄ is 21% under measured ones, and DD-PBE0's and HISS's are 8 to 9% over.", "cell": {"atoms": "In24 Ga24 Zn24 O96", "side_Å": 12.9, "film's_density_g/cm³": 5.75}, "site": "cell 7, site 137, an O that was chosen at random, apart from its cell's others", "cell's_gap_eV": {"r²SCAN": 1.48, "HSE06": 2.6, "DD-PBE0": 3.58, "HISS": 3.5, "HSE06, relaxed": 2.66}, "calculated_static_permittivity_in_the_correction": 12.3, "charges": [{"charge": "+1", "starting_structures": "59, of which 13 went to another place or bonding", "hydrogen_is": "a hydroxyl", "hydrogen": [{"nearest_O_Å": 0.975, "next_O_Å": 2.09, "between_those_O_Å": 3.01, "nearest_O's_metals": "Zn at 2.04 Å (6 O), Zn at 2.06 Å (4 O), In at 2.24 Å (6 O)", "Bader_charge_e": 0.59}], "from_the_chosen_site_Å": 0.9, "film's_change": {"furthest_move": "In by 1.44 Å", "move_over_0.5_Å": "1 In and 2 O", "bonds_broken": "4 In–O and 1 Ga–O", "bonds_made": "2 In–O and 1 Zn–O"}, "atoms_within_3.5_Å_xyz": "H 0.00 0.00 0.00; O -0.69 -0.67 0.16; O 1.13 1.36 -1.12; Zn -2.28 0.60 0.20; Zn -0.34 -2.10 -1.28; Ga 1.82 -0.16 -1.90; O -1.15 2.17 1.01; O 2.44 -1.10 -0.41; Zn -0.43 2.65 -0.83; In -0.92 -1.34 2.29; O -1.88 1.42 -1.76; O 1.29 -1.30 2.36; O 0.61 -1.23 -2.69; In 2.75 -0.02 1.32; O 1.87 1.73 2.11; In -0.07 2.07 2.72", "H's_wavenumbers_cm⁻¹": [3555, 976, 813], "formation_energy_eV": {"r²SCAN": -0.78, "HSE06": -0.56, "DD-PBE0": -0.15, "HISS": -0.22, "HSE06, relaxed": -0.53}, "of_which_the_images'_correction_in_r²SCAN_eV": 0.1, "to_add_for_a_free_energy_eV": {"for its H, against 0.05 bar of H₂": {"100 °C": 0.45}}}, {"charge": "0", "searched_without": "any start from the hydroxyl beside trapped electrons, which with one electron may be a form too, and the lowest", "starting_structures": "2, of which 1 gave electrons to the conduction band", "hydrogen_is": "H on metal", "hydrogen": [{"nearest_O_Å": 2.003, "its_metals": "Zn at 1.79 Å (4 O)", "Bader_charge_e": -0.1}], "from_the_chosen_site_Å": 2.24, "film's_change": {"furthest_move": "Zn by 0.70 Å", "move_over_0.5_Å": "1 Zn", "bonds_broken": "1 In–O and 1 Zn–O", "bonds_made": "1 In–O"}, "formation_energy_eV": {"r²SCAN": 2.29, "HSE06": 2.48, "DD-PBE0": 2.49, "HISS": 2.5}}, {"charge": "−1", "searched_as": "H⁻ on metal", "starting_structures": "45, of which 7 went to another place or bonding and 13 gave electrons to the conduction band", "hydrogen_is": "H on metal", "hydrogen": [{"nearest_O_Å": 2.392, "its_metals": "Ga at 1.80 Å (4 O), Zn at 1.80 Å (4 O), Zn at 1.97 Å (4 O)", "Bader_charge_e": -0.5}], "from_the_chosen_site_Å": 2.26, "film's_change": {"furthest_move": "Zn by 0.80 Å", "move_over_0.5_Å": "2 Zn, 2 O and 1 In", "bonds_broken": "2 In–O and 3 Zn–O", "bonds_made": "1 In–O and 2 Zn–O"}, "atoms_within_3.5_Å_xyz": "H 0.00 0.00 0.00; Ga -1.22 -1.05 -0.79; Zn 0.20 1.33 1.20; Zn 1.60 -1.13 0.13; O 0.15 -2.30 -0.64; O 1.67 0.13 1.73; O -2.25 -0.67 0.75; O 0.42 2.41 -0.59; O -1.02 0.07 -2.30; Ga 0.05 1.59 -2.21; O -1.65 2.16 1.39; O 2.78 -0.59 -1.30; In -1.82 -1.32 2.65", "H's_wavenumbers_cm⁻¹": [1471, 953, 771], "highest_filled_Kohn–Sham_level_with_over_8%_on_H,_where_near_or_over_the_valence_edge_eV": {"r²SCAN": -0.76, "HSE06": -1.65, "DD-PBE0": -2.59, "HISS": -2.39, "HSE06, relaxed": -1.7}, "formation_energy_eV": {"r²SCAN": 1.91, "HSE06": 1.68, "DD-PBE0": 1.25, "HISS": 1.25, "HSE06, relaxed": 1.64}, "of_which_the_images'_correction_in_r²SCAN_eV": 0.11, "a_lower_form_one_hop_away": {"hop": "H moves among the metals", "barrier_in_r²SCAN_eV": 0.56, "formation_energy_eV": {"r²SCAN": 0.82, "HSE06": 0.69, "DD-PBE0": 0.27, "HISS": 0.34, "HSE06, relaxed": 0.66}}, "to_add_for_a_free_energy_eV": {"for its H, against 0.05 bar of H₂": {"100 °C": 0.31}}}, {"charge": "−1", "searched_as": "a hydroxyl beside two trapped electrons", "starting_structures": "102, of which 57 gave electrons to the conduction band, 14 went to another place or bonding and 7 trapped their charge elsewhere in the film. The structure given was relaxed from a minimum of another search in this cell", "hydrogen_is": "a hydroxyl", "hydrogen": [{"nearest_O_Å": 0.985, "next_O_Å": 1.83, "between_those_O_Å": 2.7, "nearest_O's_metals": "Zn at 2.09 Å (5 O), In at 2.20 Å (5 O), In at 2.34 Å (6 O)", "Bader_charge_e": 0.58}], "trapped_electrons": {"of_the_highest_filled_level": "In with 4 O has 23% (and gains 0.68 e), Zn with 3 O has 15% (and gains 0.27 e)", "closest_of_those_metals": "In–Zn at 2.76 Å, against 3.55 in the perfect film"}, "from_the_chosen_site_Å": 3.45, "film's_change": {"furthest_move": "O by 1.22 Å", "move_over_0.5_Å": "2 O and 1 Zn", "bonds_broken": "1 In–O and 1 Zn–O", "bonds_made": "2 In–O"}, "atoms_within_3.5_Å_xyz": "H 0.00 0.00 0.00; O -0.69 -0.70 0.03; O 0.90 1.19 -1.06; Zn -0.76 0.07 -1.91; O 1.33 -0.89 1.49; In -0.65 -0.56 2.22; In 0.94 -2.37 -0.01; O 0.96 -1.22 -2.07; Ga 2.22 0.16 -1.76; Ga 0.89 2.76 -0.13; O -2.21 1.42 -1.38; O -0.76 2.90 0.67; Zn -2.55 1.79 0.51; O -2.58 0.25 1.84", "H's_wavenumbers_cm⁻¹": [3338, 1180, 845], "trapped_electrons'_Kohn–Sham_level_eV": {"r²SCAN": -0.01, "HSE06": -0.45, "DD-PBE0": -1.25, "HISS": -0.79, "HSE06, relaxed": -0.62}, "formation_energy_eV": {"r²SCAN": 1.27, "HSE06": 1.13, "DD-PBE0": 0.77, "HISS": 1.06, "HSE06, relaxed": 1.1}, "of_which_the_images'_correction_in_r²SCAN_eV": 0.05, "to_add_for_a_free_energy_eV": {"for its H, against 0.05 bar of H₂": {"100 °C": 0.45}}, "relaxed_at_+1,_in_r²SCAN_at_the_lower_cutoff": {"over_the_form_given_at_+1_eV": 0.46, "film's_furthest_atom_from_its_first_place_Å": 0.58}}], "level_(+1/−1)_from_the_conduction_edge_eV": {"r²SCAN": 1.02, "HSE06": 0.85, "DD-PBE0": 0.46, "HISS": 0.64, "HSE06, relaxed": 0.81}, "that_level_with_each_form_at_−1_eV": {"searched as H⁻ on metal": {"r²SCAN": 1.34, "HSE06": 1.12, "DD-PBE0": 0.7, "HISS": 0.73, "HSE06, relaxed": 1.09}, "searched as a hydroxyl beside two trapped electrons": {"r²SCAN": 1.02, "HSE06": 0.85, "DD-PBE0": 0.46, "HISS": 0.64, "HSE06, relaxed": 0.81}}, "that_level_with_the_lower_forms_one_hop_away_eV": {"r²SCAN": 0.8, "HSE06": 0.62, "DD-PBE0": 0.21, "HISS": 0.28, "HSE06, relaxed": 0.59}, "stable_charge_at_the_conduction_edge,_before_any_hop": {"r²SCAN": "+1", "HSE06": "+1", "DD-PBE0": "+1", "HISS": "+1", "HSE06, relaxed": "+1"}, "those_methods_agree_on_it": true, "notes": ["At charge +1, the film doesn't go back once the defect is undone, but in r²SCAN stays 0.28 eV over where it began.", "At charge 0, in relaxed HSE06, the electrons lie in the conduction band, so there is no value.", "At charge 0, the program warns of gap_may_close in relaxed HSE06.", "At charge 0, relaxing in HSE06 led to another structure, with a move of 1.7 Å, so that has no value.", "In the second form at −1, in r²SCAN, the highest filled level lies over the conduction edge or within 0.3 eV of it, so in a larger cell the band may take its electrons.", "In the second form at −1, a start whose charge was trapped further off, and so doesn't count as this defect's, lay 0.1 eV lower in the search.", "In the second form at −1, the film doesn't go back once the defect is undone, but in r²SCAN stays 0.10 eV over where it began."], "note_on_the_runs": "A run of rough relaxations has up to four, with the time of all and the steps of the longest.", "run_times": ["rough r²SCAN relaxations of a search, in our DFT code, 32 runs (168 to 169 atoms): 44 to 533 s each on 8 vCPUs (AMD EPYC).", "relaxations with a learned potential, and not DFT, 2 runs (169 atoms): 6 to 8 s each on one shared H100.", "r²SCAN relaxation and single point, in our DFT code, 6 runs (168 to 169 atoms): 181 to 330 s each on 8 vCPUs (AMD EPYC, Intel Xeon).", "single points in HSE06, DD-PBE0, HISS, with the search for lower states, in our DFT code, 4 runs (168 to 169 atoms): 37 to 85 s each on one H200.", "HSE06 relaxation and single point, in our DFT code, 3 runs (168 to 169 atoms): 20 to 52 s each on one H200.", "r²SCAN force constants by finite differences, in our DFT code, 3 runs (169 atoms): 302 to 434 s each on 8 vCPUs (AMD EPYC).", "HSE06 relaxation and single point, in our DFT code, 2 runs (169 atoms): 23 to 29 s each on one H100.", "the molecule H₂ in each method, in our DFT code (2 atoms): 52 s on one H200.", "rough r²SCAN relaxations of a search, in our DFT code, 28 runs (168 to 169 atoms): 291 to 2,168 s each on 4 vCPUs (AMD EPYC, Intel Xeon).", "single points in HSE06, DD-PBE0, HISS, with the search for lower states, in our DFT code (169 atoms): 76 s on one H100.", "r²SCAN relaxation and single point, in our DFT code (168 atoms): 13 s on one H200.", "single points in r²SCAN, HSE06, DD-PBE0, HISS, with the search for lower states, in our DFT code (168 atoms): 123 s on one H200.", "single points in HSE06, with the search for lower states, in our DFT code (168 atoms): 37 s on one H200."]}